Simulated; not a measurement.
{"material": "amorphous Zn₇₉In₂₁ oxide", "family": "amorphous oxide semiconductors", "design": {"base": "Zn", "second": "In", "second_percent": 21, "third": null, "third_percent": 0, "fourth": null, "fourth_percent": 0}, "nominal_atomic_percent": {"In": 9.98, "O": 52.49, "Zn": 37.53}, "method": "One cell of this glass, which learned potentials quenched from the melt and DFT then relaxed. One cell's values scatter about the glass's. Springs kept the hot anions from pairing. So fast a quench leaves more disorder than a real glass has, and the composition may really crystallise or unmix. VASP then calculated the cells in r²SCAN+rVV10 at one k-point, without spin. A cell counts as relaxed if no force is over 0.15 eV/Å. A learned potential proposes how the ions follow a strain or a field, and directions in which it slides are pinned. That can leave one cell's modulus a fifth too high. The moduli are Voigt's averages, an upper bound. Neighbours are counted within 1.32 times the cation's usual distance to its three nearest anions, and their means are over the cations. The mean bond length averages each kind of bond's median. The formation energy is from the elements' crystals and molecules, whose runs had their own cutoff and k-meshes, with no correction. The electrons' responses are plain r²SCAN's. The spectrum is of independent electrons on a finer mesh, with the empty bands raised by HSE06's shift. Tauc's line is fitted where α is 30,000 to 200,000 per cm, and no gap is given where it ends well below the cells' lowest transitions. The index is at 633 nm, from ε∞ in a finite field, with that spectrum's dispersion.", "check_against_measurements": {"summary": "Against measurements on dense films and bulk glasses of oxides and oxynitrides, this method's mean error, and its root-mean-square error in a change, were: density 1% low and 5% (45 cases); Young's modulus 18% low and 21% (29 cases); index 1% high and 3% (34 cases); dielectric constant κ 3% low and 37% (76 cases); Tauc gap 13% low and 23% (31 cases, and 1 with no value). Over amorphous materials of all sorts, they were 1% high and 2% for 50 bond lengths, and 1% high and 13% for 53 coordination numbers. No formation energy or thermal conductivity was compared.", "properties": {"density": {"bar": "met", "least_change_taken_as_resolved": "12%"}, "Young's modulus": {"bar": "missed, with an error in a change of 21% (23% among films), against a bar of 11% and 64% for predicting no change", "least_change_taken_as_resolved": "26%"}, "refractive index": {"bar": "missed, with an error in a change of 4.1% among films, against a bar of 3.5% and 19% for predicting no change", "least_change_taken_as_resolved": "7%"}, "dielectric constant κ": {"bar": "missed, with an error in a change of 37% (45% among films), against a bar of 15% and 90% for predicting no change", "least_change_taken_as_resolved": "57%"}, "mean bond length": {"bar": "missed, with an error in a change of 2.7% among films, against a bar of 2% and 22% for predicting no change", "least_change_taken_as_resolved": "4%"}, "mean coordination number": {"bar": "missed, with an error in a change of 13% (15% among films), against a bar of 10% and 69% for predicting no change", "least_change_taken_as_resolved": "17%"}}}, "atoms_in_the_cell": {"In": 10, "O": 53, "Zn": 38}, "density_g_per_cm3": 5.906, "youngs_modulus_gpa": 91.4, "mean_coordination": 4.312, "mean_bond_length_angstrom": 2.019, "formation_energy_ev_per_atom": -1.575, "bulk_modulus_gpa": 114.564, "shear_modulus_gpa": 33.43, "failures": [], "structure_from_the_learned_potential": {"cubic_cell_side_angstrom": 10.826, "positions_angstrom": {"In": [[7.35, 2.458, 5.062], [3.068, 8.179, 0.594], [6.656, 8.982, 6.416], [0.763, 2.158, 8.85], [5.851, 4.816, 2.503], [0.831, 9.848, 9.027], [10.643, 4.347, 3.592], [2.253, 7.39, 6.416], [8.429, 7.059, 2.547], [0.076, 1.701, 0.994]], "O": [[3.642, 3.529, 6.482], [3.625, 8.543, 7.507], [8.151, 1.644, 7.14], [6.148, 7.079, 7.068], [9.504, 9.78, 9.234], [4.327, 5.329, 8.717], [10.482, 3.425, 7.605], [4.199, 0.443, 10.466], [9.429, 6.089, 4.105], [1.543, 8.581, 4.797], [9.193, 3.473, 4.973], [2.452, 3.305, 9.392], [9.993, 7.605, 1.043], [7.287, 2.088, 0.417], [9.688, 0.046, 1.365], [7.091, 10.303, 0.257], [3.425, 0.505, 7.672], [10.013, 3.301, 1.931], [10.745, 0.712, 4.798], [9.029, 6.3, 7.047], [1.162, 5.917, 3.382], [7.75, 5.255, 1.519], [9.705, 8.788, 3.423], [6.161, 10.122, 8.028], [1.959, 1.868, 2.029], [6.739, 3.092, 3.183], [6.653, 4.409, 6.06], [4.713, 8.293, 10.143], [7.585, 4.416, 9.144], [8.67, 9.471, 6.235], [3.848, 4.358, 3.187], [0.331, 0.565, 7.524], [5.608, 1.378, 5.654], [6.967, 8.47, 2.08], [2.496, 6.067, 0.681], [5.281, 9.384, 4.859], [10.151, 5.946, 9.751], [1.26, 3.225, 4.727], [2.781, 0.21, 4.883], [7.571, 7.21, 9.89], [9.754, 2.038, 9.939], [5.486, 2.515, 8.65], [6.394, 6.382, 3.828], [4.625, 0.899, 2.35], [3.782, 7.865, 2.585], [1.385, 5.707, 7.157], [1.46, 8.25, 10.119], [3.591, 6.219, 5.285], [4.881, 3.891, 0.724], [7.608, 0.389, 3.81], [1.334, 0.681, 10.315], [0.651, 8.711, 7.213], [1.898, 9.655, 1.791]], "Zn": [[8.478, 5.453, 10.606], [5.791, 0.852, 0.754], [9.301, 8.045, 10.069], [9.775, 8.003, 6.867], [2.927, 6.05, 2.716], [5.607, 0.388, 3.926], [3.526, 4.781, 10.472], [0.998, 10.276, 5.891], [2.789, 0.389, 0.959], [9.176, 0.055, 7.59], [6.515, 8.481, 0.072], [5.355, 4.035, 7.462], [8.598, 0.496, 10.442], [1.539, 1.462, 3.878], [2.758, 9.363, 3.525], [8.713, 3.002, 8.475], [7.435, 6.166, 8.215], [2.802, 4.447, 4.94], [4.461, 9.967, 8.981], [10.54, 5.357, 7.966], [10.569, 2.404, 5.907], [3.69, 1.696, 6.089], [3.871, 9.974, 6.231], [0.683, 6.555, 0.11], [3.857, 2.7, 2.18], [0.177, 7.436, 3.976], [6.28, 1.131, 7.569], [2.671, 4.538, 7.842], [4.675, 7.189, 8.469], [9.232, 10.363, 4.469], [3.726, 1.815, 9.153], [10.765, 9.286, 1.76], [8.121, 3.092, 1.844], [5.538, 8.079, 3.352], [8.371, 5.242, 5.504], [7.881, 10.287, 2.107], [6.272, 3.38, 10.233], [5.459, 5.958, 5.513]]}}, "structure_relaxed_by_dft": {"cubic_cell_side_angstrom": 10.8, "positions_angstrom": {"In": [[7.318, 2.433, 5.045], [3.05, 8.154, 0.602], [6.658, 8.938, 6.391], [0.759, 2.155, 8.816], [5.849, 4.805, 2.506], [0.857, 9.832, 8.996], [10.614, 4.338, 3.588], [2.253, 7.388, 6.394], [8.416, 7.042, 2.55], [0.082, 1.716, 0.981]], "O": [[3.628, 3.534, 6.474], [3.613, 8.528, 7.509], [8.115, 1.634, 7.12], [6.124, 7.049, 7.04], [9.502, 9.759, 9.209], [4.325, 5.307, 8.705], [10.449, 3.414, 7.575], [4.191, 0.431, 10.434], [9.41, 6.074, 4.108], [1.545, 8.572, 4.78], [9.16, 3.444, 4.942], [2.427, 3.309, 9.383], [9.968, 7.574, 1.043], [7.28, 2.084, 0.401], [9.673, 0.063, 1.369], [7.082, 10.277, 0.241], [3.353, 0.508, 7.661], [9.998, 3.322, 1.906], [10.727, 0.707, 4.766], [9.002, 6.288, 7.024], [1.17, 5.897, 3.392], [7.726, 5.247, 1.52], [9.675, 8.767, 3.409], [6.108, 10.075, 7.984], [1.961, 1.895, 2.008], [6.714, 3.071, 3.17], [6.629, 4.374, 6.039], [4.697, 8.26, 10.139], [7.554, 4.408, 9.112], [8.655, 9.447, 6.211], [3.865, 4.346, 3.207], [0.332, 0.575, 7.486], [5.571, 1.365, 5.647], [6.96, 8.455, 2.078], [2.486, 6.048, 0.695], [5.273, 9.351, 4.853], [10.128, 5.921, 9.725], [1.256, 3.215, 4.717], [2.791, 0.216, 4.866], [7.552, 7.187, 9.866], [9.735, 2.043, 9.911], [5.462, 2.498, 8.643], [6.407, 6.366, 3.828], [4.601, 0.878, 2.332], [3.786, 7.852, 2.576], [1.375, 5.7, 7.112], [1.453, 8.227, 10.096], [3.58, 6.227, 5.254], [4.872, 3.885, 0.738], [7.581, 0.403, 3.806], [1.336, 0.683, 10.282], [0.664, 8.69, 7.202], [1.891, 9.637, 1.792]], "Zn": [[8.456, 5.431, 10.581], [5.782, 0.854, 0.739], [9.288, 8.023, 10.035], [9.764, 7.984, 6.851], [2.935, 6.037, 2.738], [5.572, 0.37, 3.914], [3.508, 4.764, 10.461], [1.011, 10.26, 5.87], [2.792, 0.395, 0.967], [9.163, 0.054, 7.557], [6.5, 8.455, 0.079], [5.346, 4.021, 7.454], [8.586, 0.494, 10.404], [1.538, 1.456, 3.848], [2.773, 9.353, 3.52], [8.681, 2.996, 8.451], [7.411, 6.153, 8.192], [2.773, 4.454, 4.939], [4.422, 9.926, 8.965], [10.509, 5.339, 7.936], [10.543, 2.389, 5.887], [3.652, 1.705, 6.071], [3.902, 9.967, 6.236], [0.677, 6.523, 0.126], [3.856, 2.698, 2.185], [0.175, 7.419, 3.986], [6.251, 1.117, 7.561], [2.653, 4.54, 7.835], [4.676, 7.169, 8.466], [9.209, 10.346, 4.443], [3.7, 1.817, 9.137], [10.741, 9.269, 1.754], [8.107, 3.071, 1.837], [5.536, 8.057, 3.35], [8.347, 5.217, 5.497], [7.864, 10.273, 2.094], [6.249, 3.383, 10.212], [5.439, 5.922, 5.496]]}}, "run_times": ["melt and quench on the learned potential PET-MAD-S 1.6 (with VASP's single points, to correct its pressure), 6 runs (99 to 101 atoms): 3,241 to 4,061 s each on 16 vCPUs (AMD EPYC, Intel Xeon).", "r²SCAN+rVV10 relaxation in VASP, 6 runs (99 to 101 atoms): 724 to 2,191 s each on 16 vCPUs (AMD EPYC, Intel Xeon).", "r²SCAN response to a field in VASP, 4 runs (99 to 101 atoms): 1,554 to 2,901 s each on 16 vCPUs (AMD EPYC, Intel Xeon).", "r²SCAN+rVV10 force constants in VASP, 4 runs (99 to 101 atoms): 1,326 to 2,001 s each on 16 vCPUs (AMD EPYC, Intel Xeon).", "r²SCAN+rVV10 elastic constants in VASP, 6 runs (99 to 101 atoms): 2,437 to 3,430 s each on 16 vCPUs (AMD EPYC, Intel Xeon).", "HSE06 levels in VASP, 4 runs (99 to 101 atoms): 281 to 418 s each on 16 vCPUs (AMD EPYC).", "r²SCAN optical spectrum in VASP, 4 runs (99 to 101 atoms): 1,202 to 1,663 s each on 16 vCPUs (AMD EPYC, Intel Xeon)."]}